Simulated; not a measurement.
{"step": "CH3CHCHC* → CH2CHCHC* + H*", "face": "C54-TiSi₂(131)", "about": "Part of a network of reactions for the thermal atomic layer deposition of TiSi2 on itself. The slab was cut from the crystal at rev-vdW-DF2's lattice (a = 4.805, b = 8.267, c = 8.541 Å), and is 7.5 Å thick, with its lowest 50% of atoms held and Si and Ti outermost. In rev-vdW-DF2 its surface energy is 10% above that of the lowest face that was tried, (111), at chemical potentials midway between those of the film's equilibria with its two neighbouring solids. In rev-vdW-DF2's tests of this slab with Cl, CO and an adatom, a finer k-mesh than the energies' moved an energy of adsorption by up to 0.01 eV (0.8%), a wider cell (where the site was the same) by 0.008 eV (0.5%), and more held layers by 0.01 eV (0.7%), where the percentages are of those energies' mean size. By rev-vdW-DF2's static energies this ending would take up more Si even at the film's Si-poor limit, so a lone fragment here binds to a face that would probably be partly covered. The film is taken to be this form of the crystal, though it may grow in another, or be amorphous.", "method": "Plane-wave PAW DFT in our DFT code. rev-vdW-DF2 made the structures and vibrations, from starts that learned potentials proposed, and r²SCAN+rVV10, optB88-vdW and RPBE are single points on those structures. optB88-vdW is close kin to rev-vdW-DF2, so their agreement shows little, and RPBE has no dispersion, so it binds large fragments too weakly. A star marks what is adsorbed. Each fragment is alone in its cell on a clean face, where a film that grows is crowded and rough. Energies are electronic, with no zero-point energy unless they say so. The slab is Ti24Si48, with its lowest 36 atoms held, in a cell of 1.11 nm² by 25 Å, with a dipole correction. Its k-mesh is 2×2 shifted for structures and 3×3 shifted for energies, which are extrapolated from a Gaussian smearing of 0.2 eV. Each energy had a search for lower electronic states. rev-vdW-DF2's also tested for a magnet, and the other methods have spin only where it found one. Wavenumbers are with the slab held still, so by the reduced mass the stretch of a bond to one of its atoms is too low, by up to about half where that atom is much the lighter. Reactants and products are each at their lowest found, and apart, from runs that aren't among those timed here. Atoms count as bonded within 1.22 times the sum of their covalent radii plus 0.1 Å, and hollows of different stacking aren't told apart.", "search": "The learned potential PET-MAD began 18 scans and 40 guesses with the bonds half made, and refined the lowest, which it also tried at 24 other places. Another learned potential climbed from 32 copies of the lowest tops. DFT tried 4 of the lowest paths, and a lower one may exist. Moves between sites and conformers are taken to be faster than the step. One calculator jumped between all these structures, which is the likely cause of any warning on its trajectory's energy.", "known_errors": ["Against 15 barriers of small molecules on Ru, Rh, Ir and NiAl, derived from measurements (three are those of functionals that match molecular beams, one of them RPBE), the mean absolute error was 0.41 eV (46% of the mean size) in rev-vdW-DF2, 0.50 (55%) in r²SCAN+rVV10, 0.35 (39%) in optB88-vdW and 0.16 (18%) in RPBE. On average rev-vdW-DF2 put the 7 from the gas 0.56 eV (77%) too low, the 5 splittings on the surface 0.29 eV (31%) too low and the 3 recombinations 0.28 eV (22%) too high. In rev-vdW-DF2, 29 differences between them of over 0.2 eV (0.87 on average) were 58% off, and 86% had the right sign. So rev-vdW-DF2 missed our pass mark (0.2 eV and 25%, with differences under 50% off and 85% right in sign). RPBE met it. Trends between faces are barely tested. No measured case had a halogen, a precursor or a large ligand, or was on Mo or a silicide.", "A random 162 steps were searched again on PET-MAD alone, about three times as hard and from another seed. In rev-vdW-DF2 its top was over 0.1 eV lower (about 14% of a typical barrier) in 24, and that much higher in 11. Only 10 of the lower ones were converged saddles that lead to the products, and those were at most 0.5 eV lower.", "As a test of the program alone, VASP made r²SCAN+rVV10 single points on the same structures for 1099 steps of smaller fragments without spin. Its barriers differed from our DFT code's by a mean 0.004 eV (0.6% of their mean size), and by at most 0.03."], "outcome": "The top is a saddle that was converged on DFT's forces, with a negative curvature along its mode. DFT relaxations from its two sides gave the structures before and after it. Those could stop at 0.05 eV/Å, so either may be a shelf and no true minimum.", "top_above_the_reactants_eV": {"rev-vdW-DF2": 0.6, "r²SCAN+rVV10": 0.68, "optB88-vdW": 0.62, "RPBE": 0.65, "range": "0.08 eV, 13% of their mean size (0.08 eV without RPBE)"}, "reaction_energy_eV": {"rev-vdW-DF2": 0.18, "r²SCAN+rVV10": 0.2, "optB88-vdW": 0.15, "RPBE": 0.2, "range": "0.05 eV, 27% of their mean size (0.05 eV without RPBE)", "signs": "agree"}, "rates": {"about": "By transition-state theory, at kT/h over the highest in free energy of the top and the two sides, with no tunnelling, diffusion or count of equivalent paths. Where two fragments meet, a constant is per site, and is to be multiplied by both coverages. The adsorbate's atoms vibrate harmonically on a rigid slab, with imaginary modes and those under 50 cm⁻¹ raised to that, which understates the entropy of what is loosely bound.", "°C": [200, 300, 400], "forward": {"rev-vdW-DF2_zero_point_change_to_the_top_eV": -0.13, "rev-vdW-DF2_prefactor_over_the_top_at_300_°C_per_s": "5.1e+12", "log10_rate_constant_per_s": {"rev-vdW-DF2": [7.6, 8.6, 9.2], "r²SCAN+rVV10": [6.9, 8.0, 8.7], "optB88-vdW": [7.5, 8.4, 9.1], "RPBE": [7.2, 8.2, 8.9], "range": [0.7, 0.6, 0.5], "range_without_RPBE": [0.7, 0.6, 0.5]}}, "backward": {"rev-vdW-DF2_zero_point_change_to_the_top_eV": -0.01, "rev-vdW-DF2_prefactor_over_the_top_at_300_°C_per_s": "6.1e+12", "log10_rate_constant_per_s": {"rev-vdW-DF2": [8.3, 9.1, 9.7], "r²SCAN+rVV10": [7.8, 8.7, 9.3], "optB88-vdW": [7.7, 8.7, 9.3], "RPBE": [8.1, 8.9, 9.5], "range": [0.6, 0.4, 0.4], "range_without_RPBE": [0.6, 0.4, 0.4]}}}, "in_rev-vdW-DF2": {"apart": {"CH3CHCHC*": "C to 2 Si and 1 Ti; C to 1 Ti (×2); C to 2 Ti; H to 1 Ti", "CH2CHCHC*": "C to 2 Si and 1 Ti; C to 1 Ti (×3)", "H*": "H to 2 Ti"}, "along_the_path": {"before": {"eV_against_the_top_on_the_structures_mesh": -0.59, "parting_C6–H8_Å": 1.14, "bonded": "C to 2 Si and 1 Ti; C to 1 Ti (×2); C to 2 Ti; H to 1 Ti"}, "top": {"eV_against_the_top_on_the_structures_mesh": 0.0, "parting_C6–H8_Å": 1.7, "bonded": "C to 2 Si and 1 Ti; C to 1 Ti (×3); H to 1 Ti"}, "after": {"eV_against_the_top_on_the_structures_mesh": -0.2, "parting_C6–H8_Å": 2.46, "bonded": "C to 2 Si and 1 Ti; C to 1 Ti (×3); H to 1 Si and 1 Ti"}}, "at_the_top": {"bonds_to_the_slab_Å": {"C1–Si(s)": [1.89, 1.92], "C1–Ti(s)": [2.21], "C2–Ti(s)": [2.34], "C4–Ti(s)": [2.5], "C6–Ti(s)": [2.37], "H8–Ti(s)": [1.78]}, "own_bonds_Å": {"C1–C2": 1.42, "C2–H3": 1.1, "C2–C4": 1.46, "C4–H5": 1.1, "C4–C6": 1.43, "C6–H7": 1.09, "C6–H9": 1.1}, "bader_charge_e": -2.11, "bader_charges_e": {"C1": -1.51, "C2": -0.13, "H3": 0.03, "C4": -0.18, "H5": 0.03, "C6": -0.18, "H7": 0.04, "H8": -0.24, "H9": 0.04}, "work_function_eV": {"clean": 4.38, "with_it": 4.21}, "d_band_centre_of_the_bonded_atoms_when_clean_eV": 1.09, "largest_move_of_a_slab_atom_Å": 0.24, "wavenumbers_cm-1": "857i 142 220 243 282 369 465 506 519 555 674 789 812 847 941 1005 1134 1166 1202 1286 1384 1419 1599 2993 2996 3008 3072", "structure_Å": "C1 0.00 0.00 1.11; C2 0.47 1.19 1.72; H3 1.47 1.22 2.17; C4 -0.34 2.40 1.85; H5 -1.43 2.25 1.87; C6 0.15 3.67 2.28; H7 1.15 3.71 2.72; H8 0.79 4.80 1.18; H9 -0.57 4.32 2.78; Ti(s) 0.51 1.29 -0.61; Si(s) 1.05 -1.32 0.20; Si(s) -1.63 -0.14 0.16; Ti(s) -0.33 4.08 0.00"}}, "run_times": ["a search for a fragment's poses with the learned potential PET-MAD (81 atoms): 380 s on 16 vCPUs (Intel Xeon).", "a search for a step's saddles with the learned potential PET-MAD (81 atoms): 452 s on 16 vCPUs (Intel Xeon).", "rev-vdW-DF2 search for a saddle and its ends in our DFT code, with the learned potential PET-MAD choosing the steps, 2 runs (81 atoms): 342 to 615 s each on 16 vCPUs (AMD EPYC, Intel Xeon).", "rev-vdW-DF2 relaxation of a slab in our DFT code (72 atoms): 31 s on 16 vCPUs (AMD EPYC).", "rev-vdW-DF2 single point on a slab in our DFT code, with a search for lower electronic states, 3 runs (72 to 81 atoms): 14 to 671 s each on 16 vCPUs (AMD EPYC, Intel Xeon).", "r²SCAN+rVV10 single point on a slab in our DFT code, with a search for lower electronic states, 2 runs (72 to 81 atoms): 104 to 298 s each on 16 vCPUs (AMD EPYC, Intel Xeon).", "optB88-vdW single point on a slab in our DFT code, with a search for lower electronic states, 2 runs (72 to 81 atoms): 31 to 42 s each on 16 vCPUs (AMD EPYC).", "RPBE single point on a slab in our DFT code, with a search for lower electronic states, 2 runs (72 to 81 atoms): 40 to 84 s each on 16 vCPUs (Intel Xeon).", "searches for saddles and their ends with a learned potential, and not DFT (81 atoms): 25 s on one shared H100.", "rev-vdW-DF2 force constants of an adsorbate by finite differences in our DFT code, 2 runs (81 atoms): 608 to 814 s each on 16 vCPUs (Intel Xeon)."]}